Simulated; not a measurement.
{"film": "amorphous In–Si–Zn oxide (In:Si:Zn = 3:1:2)", "defect": "an oxygen vacancy", "series": "Oxygen vacancies in amorphous In–Si–Zn oxide (In:Si:Zn = 3:1:2), from site to site", "method": "Plane-wave PAW DFT in our DFT code, at the one k-point (¼, ¼, ¼) and at the film's own fixed lattice. r²SCAN found the structures, with the middle of a smooth cutoff at 330 eV in the searches and then at 540 eV. HSE06, DD-PBE0 and HISS are single points at those structures, at 510 eV. DD-PBE0 has 1/ε∞ = 0.282 of exact exchange, by the film's calculated ε∞, and HISS is a double range-separated hybrid. An even number of electrons was relaxed without spin, and then tested for a lower magnetic state in r²SCAN, but in the hybrids only at saddles with a narrow gap. \"HSE06, relaxed\" is no single point, but has each structure converged again in HSE06. At each charge DFT relaxed starting structures about the site, and for a full shell that stayed there a learned potential proposed more. The lowest form at the site was taken, which needn't be the lowest in the cell. Where hops were searched, it then settled, step by step, into any lower minimum that it reaches with its electrons kept, either over less than 0.2 eV or, if that minimum is no hop away, by a way no higher than its lowest hop. Values are for the settled form unless they say otherwise. A vacancy lies at that O site of the perfect film which is left over when all O are matched to those by the least movement, so it can move while trapped electrons stay on some of the same metals. An ionised one often settles at another site, and its main level then includes that move. Annealing, which wasn't done, would let an ionised one find lower sites and the glass close up further about it, and so raise its levels. Where no other start held two electrons, some moved metals or an O by 1 to 3 Å to make room for them, and how fast such a form arises is unknown. A formation energy has the Fermi level at the conduction edge, counts O from ½O₂ and H from ½H₂ at rest, and has Kumagai and Oba's correction for a charge's images. A level (q/q′) is the Fermi level at which those charges tie. Levels are counted from the same method's conduction edge in the perfect cell, with its atoms at rest, so a negative one is in the gap and a positive one in the band. That edge is at Γ, from a 2×2×2 mesh. Electrons that spread over more than a quarter of the atoms are the band's, and give no value. Atoms' shares and charges, lengths and harmonic wavenumbers are r²SCAN's. A free energy adds the ideal gas and three modes for each atom that comes or goes, and no other change in the film's vibrations or edges. To see whether the glass itself had relaxed, each full shell's form was undone, with any missing O put back in the best of up to 25 holes. A form one hop away wasn't, and may include such a gain. It's the end of one of the lowest few hops, and others may end lower. A metal counts as bonded to O and to H within 2.65 and 2.45 Å for In, 2.15 and 1.95 Å for Si and 2.5 and 2.25 Å for Zn. A bond to O is broken or made if it passes that by 0.15 Å on both sides. Coordinates are in Å from the O, the vacant site, the H or the middle of two H.", "film's_making": "The film is modelled by 6 cubic and periodic cells of 145 atoms, with no surface and no hydrogen of their own. They're fully oxidised (In at +3, Si at +4, Zn at +2), so no cation dopes them, and they have no carriers. A learned potential cooled each from a melt, at 30 K/ps from 1,900 to 700 K, at no pressure. Its cations began mixed at random, and cells so small can't show whether they would separate. r²SCAN relaxed the cells to zero pressure, though a cube keeps a shear stress, mostly of 1 to 2 GPa, and aged them: it put a vacancy (neutral, and +2) or a proton at each O, or a hydride beside each metal atom, relaxed, undid that and relaxed again, and kept forms that were over 0.04 eV lower with no O–O or metal–metal bond. A wider search can still find lower ones. A sputtered or ALD film isn't made so, and its structure may differ.", "known_errors": "A random sample of defects was repeated, across some tens of amorphous oxides of In or Sn with various other cations. At the same structures, 34 r²SCAN levels differed in VASP by 0.03 eV, and 70 formation energies by 0.05 (root mean squares; 2 and 4% of the gap). From each method's conduction edge, 136 levels lay on average 0.53 eV higher in r²SCAN than in the RPA with G₀W₀'s edge, and 0.38 higher in HSE06 (20 and 14% of G₀W₀'s gap). DD-PBE0's and HISS's differed from the RPA's by 2 and 4% of it (root mean squares), though their gaps are 19 and 23% wider. None of those was a one-electron level, or that of a hydroxyl's own search. The following tests are of the same methods in amorphous In–Ga–Zn oxides, and not in this film. At 34 sites r²SCAN's search was repeated with twice the effort and another seed. Of their 60 forms, 49 kept their energy within 0.05 eV. Seven came out lower, by up to 0.4 eV (about 30% of r²SCAN's gap), and four higher, by up to 0.75. Forms in five compositions were relaxed again in cells eight times as large, in r²SCAN at the lower cutoff and with no new search. Some bare vacancies then gave their electrons to the band, and fell by 0.4 to 1.5 eV (30% of r²SCAN's gap or more), so the small cell can hold forms that a film wouldn't. They were all three neutral ones whose filled level lay within 0.3 eV of the conduction edge, three of 13 from there to 0.7, and seven of nine at +1 within 0.6, but none of 13 deeper forms. With electrons kept at the defect, 39 levels moved by 0.05 eV (root mean square; 4% of that gap), and 81 formation energies by 0.06, but 20 others, in which more than five atoms move over 0.5 Å, by 0.18 (15%). Where the ionised vacancy barely stays at its site, how far it settles depends on the search. ", "lab_check": "Nothing that this method gives for defects in this film has been checked against measurements. Against six measured amorphous oxides with Sn or Mg, HSE06's gaps were on average 31% too narrow, and HISS's and DD-PBE0's 12 and 15% off (root mean squares). What follows is of the same method in oxides of In, Ga and Zn alone. We found no measured thermodynamic level or formation energy of this defect in an amorphous film, so those and their trends with composition are unchecked. In crystalline ZnO, each method makes the vacancy deep, with no stable +1 charge, as is observed. Its filled level's depth there was 32% (1.0 eV) less than its absorption peak's energy in HSE06, which misses our bar of 0.8 eV, and 9 to 11% less in DD-PBE0 and HISS. With no bar set, 53 neutral vacancies' filled levels in amorphous InGaZnO₄ were compared with the mean optical depths of states in two sorts of transistor, which were put down to vacancies only by comparison with DFT. On average HSE06's were 17 and 31% too shallow, DD-PBE0's 36 and 13% too deep, and HISS's within 15%. HSE06's gap of amorphous InGaZnO₄ is 21% under measured ones, and DD-PBE0's and HISS's are 8 to 9% over.", "cell": {"atoms": "In30 Si10 Zn20 O85", "side_Å": 12.33, "film's_density_g/cm³": 5.81}, "site": "cell 2, site 104 (In3Zn), an O that was chosen at random, apart from its cell's others", "that_O_in_the_perfect_film": {"its_metals_(and_how_many_O_each_has)": "Zn at 2.00 Å (4 O), In at 2.04 Å (4 O), In at 2.21 Å (6 O), In at 2.22 Å (6 O)", "Bader_charge_e": -1.28, "electron's_potential_energy_over_the_mean_at_O_eV": -0.11, "atoms_within_3.5_Å_xyz": "O 0.00 0.00 0.00; Zn 1.74 -0.67 -0.71; In -0.16 1.55 1.32; In -1.10 -0.17 -1.91; In -0.65 -2.04 0.59; O -0.18 -1.18 2.44; O -0.93 1.90 -1.81; O 1.28 -2.49 -0.18; O 0.95 -0.88 -2.53; O -1.12 -2.29 -1.52; O -2.03 2.29 1.24; O -2.91 -1.82 0.48; O 3.48 -0.10 -0.06; O -3.26 0.59 -1.10"}, "cell's_gap_eV": {"r²SCAN": 1.46, "HSE06": 2.58, "DD-PBE0": 3.61, "HISS": 3.53, "HSE06, relaxed": 2.64}, "calculated_static_permittivity_in_the_correction": 13.3, "charges": [{"charge": "+2", "starting_structures": "29, of which 3 went to another place or bonding", "film's_change": {"furthest_move": "Zn by 1.25 Å", "move_over_0.5_Å": "4 Zn, 5 O and 1 In", "bonds_broken": "3 In–O and 4 Zn–O", "bonds_made": "3 In–O and 3 Zn–O"}, "atoms_within_3.5_Å_xyz": "O 0.08 -0.48 1.74; In -0.13 1.64 1.16; O -0.67 1.50 -1.31; In -0.79 -1.95 0.53; In -0.72 -0.39 -2.38; O 1.25 -0.95 -2.31; O 1.07 -2.79 -0.02; O -1.17 -2.33 -1.52; Zn 2.40 -1.66 -0.92; O -2.05 2.18 1.29; Si 0.70 -0.20 3.28; O 3.48 -0.17 -0.07; O -3.02 -1.70 0.47", "formation_energy_eV": {"r²SCAN": 3.14, "HSE06": 3.4, "DD-PBE0": 4.32, "HISS": 4.43, "HSE06, relaxed": 3.47}, "of_which_the_images'_correction_in_r²SCAN_eV": 0.38, "a_lower_form_one_hop_away": {"hop": "the vacancy moves", "barrier_in_r²SCAN_eV": 1.2, "formation_energy_eV": {"r²SCAN": 2.99, "HSE06": 3.28, "DD-PBE0": 4.18, "HISS": 4.31}}}, {"charge": "+1", "starting_structures": "6, of which 4 gave electrons to the conduction band", "trapped_electrons": {"of_the_highest_filled_level": "In with 3 O has 31% (and gains 0.45 e), In with 5 O has 8% (and gains 0.17 e)", "closest_of_those_metals": "In–In at 3.45 Å, against 3.70 in the perfect film"}, "film's_change": {"furthest_move": "Zn by 1.25 Å", "move_over_0.5_Å": "3 Zn, 1 O and 1 In", "bonds_broken": "2 In–O and 4 Zn–O", "bonds_made": "2 In–O and 3 Zn–O"}, "trapped_electrons'_Kohn–Sham_level_eV": {"r²SCAN": -0.79, "HSE06": -1.34, "DD-PBE0": -2.24, "HISS": -1.89, "HSE06, relaxed": -1.32}, "formation_energy_eV": {"r²SCAN": 3.2, "HSE06": 3.34, "DD-PBE0": 3.83, "HISS": 4.05, "HSE06, relaxed": 3.39}, "of_which_the_images'_correction_in_r²SCAN_eV": 0.07}, {"charge": "0", "starting_structures": "34", "trapped_electrons": {"of_the_highest_filled_level": "In with 3 O has 27% (and gains 0.73 e), In with 5 O has 13% (and gains 0.39 e)", "closest_of_those_metals": "In–In at 2.96 Å, against 3.70 in the perfect film"}, "film's_change": {"furthest_move": "Zn by 1.23 Å", "move_over_0.5_Å": "4 Zn, 1 O and 1 In", "bonds_broken": "2 In–O and 4 Zn–O", "bonds_made": "2 In–O and 3 Zn–O"}, "atoms_within_3.5_Å_xyz": "In -0.14 1.26 1.00; In -0.72 -1.61 0.53; O -0.83 1.66 -1.67; In -0.75 -0.33 -2.36; O 0.20 -1.36 2.42; O 1.26 -0.89 -2.32; O 1.08 -2.70 -0.04; O -1.15 -2.28 -1.54; Zn 2.40 -1.59 -0.93; O -1.90 2.41 1.27; O 1.19 2.91 1.31; O 0.43 1.10 3.29", "trapped_electrons'_Kohn–Sham_level_eV": {"r²SCAN": -0.82, "HSE06": -1.42, "DD-PBE0": -2.31, "HISS": -1.93, "HSE06, relaxed": -1.47}, "formation_energy_eV": {"r²SCAN": 2.81, "HSE06": 2.68, "DD-PBE0": 2.76, "HISS": 3.11, "HSE06, relaxed": 2.71}}], "level_(+2/0)_from_the_conduction_edge_eV": {"r²SCAN": -0.17, "HSE06": -0.36, "DD-PBE0": -0.78, "HISS": -0.66, "HSE06, relaxed": -0.38}, "that_level_with_the_lower_forms_one_hop_away_eV": {"r²SCAN": -0.09, "HSE06": -0.3, "DD-PBE0": -0.71, "HISS": -0.6}, "stable_charge_at_the_conduction_edge,_before_any_hop": {"r²SCAN": "0", "HSE06": "0", "DD-PBE0": "0", "HISS": "0", "HSE06, relaxed": "0"}, "those_methods_agree_on_it": true, "levels_with_every_charge_at_the_chosen_site_eV": {"(+2/+1)": {"r²SCAN": 0.06, "HSE06": -0.06, "DD-PBE0": -0.49, "HISS": -0.38, "HSE06, relaxed": -0.08}, "(+1/0)": {"r²SCAN": -0.4, "HSE06": -0.65, "DD-PBE0": -1.07, "HISS": -0.94, "HSE06, relaxed": -0.68}}, "correlation_energy_U_there,_the_second_electron's_level_less_the_first's_eV": {"r²SCAN": -0.46, "HSE06": -0.59, "DD-PBE0": -0.58, "HISS": -0.56, "HSE06, relaxed": -0.61}, "note_on_the_runs": "A run of rough relaxations has up to four, with the time of all and the steps of the longest.", "run_times": ["rough r²SCAN relaxations of a search, in our DFT code, 52 runs (144 to 145 atoms): 63 to 1,970 s each on 4 vCPUs (AMD EPYC, Intel Xeon).", "relaxations with a learned potential, and not DFT, 2 runs (144 atoms): 6 to 7 s each on one shared H100.", "r²SCAN relaxation and single point, in our DFT code, 6 runs (144 to 145 atoms): 180 to 715 s each on 8 vCPUs (AMD EPYC, Intel Xeon).", "single points in HSE06, DD-PBE0, HISS, with the search for lower states, in our DFT code, 3 runs (144 atoms): 492 to 9,860 s each on 16 vCPUs (AMD EPYC, Intel Xeon).", "HSE06 relaxation and single point, in our DFT code, 3 runs (144 atoms): 322 to 2,092 s each on 16 vCPUs (AMD EPYC, Intel Xeon).", "the molecule O₂ in each method, in our DFT code (2 atoms): 42 s on one H200.", "r²SCAN force constants by finite differences, in our DFT code (145 atoms): 489 s on 8 vCPUs (Intel Xeon).", "single points in HSE06, DD-PBE0, HISS, with the search for lower states, in our DFT code (145 atoms): 58 s on one H100.", "HSE06 relaxation and single point, in our DFT code (145 atoms): 20 s on one H100.", "single points in r²SCAN, HSE06, DD-PBE0, HISS, with the search for lower states, in our DFT code (145 atoms): 122 s on one H100.", "single points in HSE06, with the search for lower states, in our DFT code (145 atoms): 33 s on one H100."]}